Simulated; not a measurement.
{"formula": "MgZn4Ga4", "space_group": "I4/mmm", "property": "plasma frequency and Fermi velocity", "method": {"name": "r²SCAN", "program": "The DFT code and BoltzTraP2 26.3.1", "known_error": "In our tests on 28 metals, its plasma frequencies missed the measured ones by 13% in the median and were mostly too high, most of all in the magnets Fe and FeSn, at 1.7 and 2.6 times the measured."}, "notes": ["BoltzTraP2 interpolated the bands from 2418 irreducible k-points. The sums over the Fermi surface are at 300 K, without spin–orbit coupling. The plasma frequency is Drude's, unscreened. All electrons are taken to have one mean free path λ, which isn't calculated. Correlations that make electrons heavier are left out."], "structure": {"cell": {"a": 8.599, "c": 3.964}, "sites": [["Mg", "2a", 0, 0, 0], ["Zn", "8i", 0.3435, 0, 0], ["Ga", "8h", 0.3274, 0.3274, 0]], "relaxed_in": "r²SCAN", "starting_structure": "a calculated one from the Alexandria database"}, "values": {"plasma_frequency_eV": 9.53, "rms_fermi_velocity_1e5_m_per_s": 13.1, "resistivity_times_mean_free_path_1e-16_ohm_m2": 7.5, "lowest_plasma_frequency_eV": 9.51, "highest_plasma_frequency_eV": 9.55, "resistivity_times_mean_free_path_along_best_axis_1e-16_ohm_m2": 7.29, "resistivity_times_mean_free_path_along_worst_axis_1e-16_ohm_m2": 7.61}, "ground_state": {"method": "r²SCAN", "program": "dft", "energy_above_hull_meV_per_atom": 98, "magnetic_order": "none"}, "notes_on_the_results": {"notes": ["The plasma frequency is 9.51 eV in the ab plane and 9.55 along c, with a root mean square of 9.53. On their own k-mesh, these sums have 0.33 states per eV and atom at the Fermi level.", "The resistivity times λ is 7.61 × 10⁻¹⁶ Ω m² in the ab plane and 7.29 along c, with a harmonic mean of 7.50."]}, "run_times": {"this_property": ["r²SCAN single point with band energies (9 atoms, 320 k-points, bands at 78 k-points): 12 s on 4 vCPUs (AMD EPYC).", "r²SCAN single point with band energies, 9 runs (9 atoms, 320 k-points): from 7 s (bands at 150 k-points) to 21 s (bands at 1,209 k-points) on 16 vCPUs (AMD EPYC), summing to 2.1 min.", "BoltzTraP2, band interpolation and Boltzmann transport, 5 runs (9 atoms, 6 bands): from 11 s (150 irreducible k-points) to 49 s (2,418 irreducible k-points) on 4 vCPUs (AMD EPYC), summing to 1.7 min.", "Together these used 42 vCPU-minutes."]}}